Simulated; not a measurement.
{"formula": "K4LaCe3S8", "space_group": "R-3m", "property": "magnetic ordering temperature, exchange couplings and magnons", "method": {"name": "r²SCAN+rVV10 fit to collinear orders' energies, with a classical Monte Carlo", "program": "The DFT code and UppASD 6.0.2", "known_error": "Our tests had too few crystals with such spins to give its error."}, "notes": ["These values belong to the calculated collinear order, which may well not be the real one, and another order would have others.", "The Curie–Weiss temperature is much rougher than an ordering temperature, and can have the wrong sign where couplings compete.", "With the same couplings, quantum spins S would have mean-field and Curie–Weiss temperatures (S + 1)/S times as large as these classical ones.", "The remaining notes are on the crystal's structure and ground state.", "r²SCAN leaves the 4f electron of trivalent Ce at the Fermi level, which can make an insulator a metal. A partly filled 4f shell has several states in r²SCAN, and a calculation can end in one that is up to 0.1 eV per atom above the lowest.", "r²SCAN+rVV10 can choose the wrong magnetic order, or give one to a crystal that really has none."], "caution": "Some of these results are doubtful; see the notes after them.", "structure": {"cell": {"a": 8.465, "c": 21.76}, "sites": [["K", "3a", 0, 0, 0], ["K", "9e", 0.5, 0, 0], ["La", "3b", 0, 0, 0.5], ["Ce", "9d", 0.5, 0, 0.5], ["S", "6c", 0, 0, 0.2366], ["S", "18h", 0.1654, 0.8346, 0.0964]], "relaxed_in": "r²SCAN+rVV10", "starting_structure": "a calculated one from the Alexandria database"}, "values": {"curie_temperature_K": null}, "ground_state": {"method": "r²SCAN+rVV10", "program": "dft", "energy_above_hull_meV_per_atom": 0, "magnetic_order": "ferromagnetic", "kind_of_order_is_decided_in_this_method": false}, "notes_on_the_results": {"notes": ["Those differ slightly, which adds to the error of any difference between the runs, and can by itself fail a check.", "The fit is too poor for any of the figures below to be given as a value. Such a misfit comes from couplings of more than two spins, from orbitals that are filled differently in different orders, or from longer couplings than could be fitted.", "The couplings are from the energies of collinear orders, with the relaxed crystal held. 11 runs were made, in cells of up to 32 atoms, of which 1 is left out, for moments that changed their sizes or directions. The k-meshes have 24 to 50 points.", "They are fitted to E = −Σ J e·e over pairs of unit vectors, so a positive J favours parallel spins. There are 5 couplings, out to 8.5 Å, which take in those of longer bonds. Of the couplings, 4 are too small to tell from none, and taken as none. The fit misses the energies by 17 meV per spin, where those energies span 75 meV per spin. The spins are Ce 1.0 μB, by the orders' net moments. Spin–orbit coupling is left out, and the functional describes the f moments of Ce badly, so what follows may be far from the truth.", "The chief couplings in meV, each with the first atom's number of such neighbours: Ce–Ce −10.5 (4 at 4.23 Å).", "All of one atom's couplings add up to: Ce −42.1 meV.", "Cooled in UppASD, the model ends in a spiral or canted state, 32 meV per spin below this order. In that state the Ce–Ce pairs at 4.23 Å that are parallel in this order have a mean cosine of −0.50. The gain is under twice what the fit misses its own energies by, so it doesn't show which state is really lower.", "In a classical Monte Carlo (UppASD) it is disordered even at a twenty-fifth of the 81 K of mean field, so no ordering temperature or magnons are given. The Curie–Weiss temperature is −163 K for these classical spins.", "The remaining notes are on the crystal's structure and ground state.", "The magnetic order is undecided, since the lowest states are too close to rank with confidence.", "Beside the open 4f shell of trivalent Ce, the gap in r²SCAN+rVV10 usually opens at the 4f levels, and one of this size was typically a third of HSE06's in our tests."]}, "run_times": {"this_property": ["r²SCAN+rVV10 single point, 3 runs (spin-polarised): from 2.2 min (16 atoms, 50 k-points) to 6.3 min (32 atoms, 25 k-points) on 16 vCPUs (Intel Xeon), summing to 11 min.", "r²SCAN+rVV10 single point, 8 runs (32 atoms, spin-polarised): from 19 s (25 k-points) to 63 s (24 k-points) on 16 vCPUs, summing to 4.8 min.", "UppASD, classical Heisenberg Monte Carlo temperature scan with the model's ground state (3 spins and 6 couplings per cell, supercells of some thousands of spins): 55 s on 16 vCPUs (AMD EPYC).", "Together these used 4.5 vCPU-hours."]}}